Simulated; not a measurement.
{"formula": "TaNbSi2As2", "space_group": "P4mm", "property": "relaxed structure and formation energy", "method": {"name": "r²SCAN", "program": "dft", "known_error": "On compounds other than oxides and halides in our tests, it missed measured formation enthalpies by 0.06 eV per atom and volumes by 1.6% on average. Its competing phases and elements may have used any of our builds. Put on one zero, their energies agreed within 0.13 meV per atom in nine of ten, but about one magnetic run in fifty ended in another state."}, "notes": ["A learned potential took the relaxation's first steps, and DFT finished it. No distortion of lower symmetry was looked for, except any that an order of spins or orbitals brings, so the crystal may be unstable against one.", "The values with spin–orbit coupling rest on a further run, with no atom moved. All the others leave it out.", "The hull is built from a list of measured and predicted phases of these elements, in the same method. Most of those were relaxed by a learned potential and then loosely by DFT, which in a few left the potential's cell as it was.", "In our tests the cohesive energies of 22 transition metals missed by 0.4 eV per atom on average, and a compound carries its elements' errors in proportion.", "The states at the Fermi level are averaged over about 0.1 eV.", "A label such as As1 counts that element's sites, in the structure's order.", "Our list of phases has no other structure of this formula, so none was compared."], "values": {"formation_energy_eV_per_atom": -0.596, "energy_above_hull_meV_per_atom": 0, "cohesive_energy_eV_per_atom": 5.51, "band_gap_eV": 0.0, "states_at_fermi_level_per_eV_per_atom": 0.22, "unenhanced_sommerfeld_coefficient_mJ_per_K2_per_mol_of_atoms": 0.51, "density_g_per_cm3": 8.23, "volume_Å3_per_atom": 16.14, "magnetic_order": "none", "formation_energy_with_spin_orbit_eV_per_atom": -0.595, "band_gap_with_spin_orbit_eV": 0.0, "states_at_fermi_level_with_spin_orbit_per_eV_per_atom": 0.2, "dimensions_of_bonding": 3, "is_polar": true, "nearest_neighbours_Å": {"Si–Si": 2.48, "Ta–Si": 2.66, "Nb–Si": 2.67, "Nb–As": 2.69, "Ta–As": 2.69}, "neighbours": {"Ta": "4 Si at 2.66 Å, 5 As (4 at 2.69 and 1 at 2.83 Å) and 4 Ta at 3.50 Å", "Nb": "4 Si at 2.67 Å, 5 As (4 at 2.69 and 1 at 2.83 Å) and 4 Nb at 3.50 Å", "Si": "4 Si at 2.48 Å, 2 Ta at 2.66 Å and 2 Nb at 2.67 Å", "As1": "4 Nb at 2.69 Å, 1 Ta at 2.83 Å and 4 As at 3.05 Å", "As2": "4 Ta at 2.69 Å, 1 Nb at 2.83 Å and 4 As at 3.05 Å"}, "lowest_mixture_of_other_formulas": [{"formula": "NbSiAs", "space_group": "P4/nmm", "share_of_atoms": 0.5, "formation_energy_eV_per_atom": -0.644, "structure_is_from": "the Materials Project"}, {"formula": "TaSiAs", "space_group": "P4/nmm", "share_of_atoms": 0.5, "formation_energy_eV_per_atom": -0.547, "structure_is_from": "the Materials Project"}], "energy_above_that_mixture_meV_per_atom": 0}, "structure": {"cell": {"a": 3.502, "c": 7.893}, "sites": [["Ta", "1a", 0, 0, 0], ["Nb", "1b", 0.5, 0.5, 0.4911], ["Si", "2c", 0.5, 0, 0.7462], ["As", "1a", 0, 0, 0.3582], ["As", "1b", 0.5, 0.5, 0.1322]], "relaxed_in": "r²SCAN", "before_relaxation": {"source": "a calculated one from the Open Quantum Materials Database", "space_group": "P4mm", "cell": {"a": 3.513, "c": 7.945}, "sites": [["Ta", "1a", 0, 0, 0], ["Nb", "1b", 0.5, 0.5, 0.4926], ["Si", "2c", 0.5, 0, 0.7466], ["As", "1a", 0, 0, 0.3576], ["As", "1b", 0.5, 0.5, 0.1344]]}}, "notes_on_the_results": {"notes": ["Through its 5 As, Ta shares edges with 4 Ta and 4 Nb, and corners with 4 Ta (Ta–As–Ta 134°). Through its 5 As, Nb shares edges with 4 Ta and 4 Nb, and corners with 4 Nb (Nb–As–Nb 134°). That count leaves out Si.", "The formation energy is relative to bcc Ta, bcc Nb, diamond Si and black As (not its usual form).", "The relaxed crystal is itself among the listed phases, one from OQMD.", "No lower state came from starting with parallel spins.", "It has no gap, as the valence and conduction bands overlap, by at least 0.62 eV.", "With spin–orbit coupling it has no gap, as the valence and conduction bands overlap by at least 0.71 eV. Without it there is none, as they overlap by at least 0.62 eV. The two overlaps come from different k-points, so a change in them needn't all be the coupling's."]}, "run_times": {"relaxation_and_ground_state": ["The learned potential PET-MAD, first guess at the structure, which DFT may not use (6 atoms): 16 s on 4 vCPUs (Intel Xeon).", "r²SCAN single point, 5 runs (6 atoms): from 4 s (294 k-points, light settings) to 10 s (100 k-points, spin-polarised) on 4 vCPUs (AMD EPYC), summing to 38 s.", "r²SCAN relaxation (6 atoms, 384 k-points, 5 steps): 14 s on 4 vCPUs (AMD EPYC).", "r²SCAN single point with band energies, 3 runs (6 atoms, 486 k-points): from 8 s (bands at 11 k-points) to 17 s (bands at 214 k-points) on 4 vCPUs (AMD EPYC), summing to 34 s.", "r²SCAN single point with band energies (6 atoms, 486 k-points, bands at 680 k-points): 15 s on 16 vCPUs (AMD EPYC).", "r²SCAN single point with density of states (6 atoms, 216 k-points, 1,728-point k-mesh for the density of states): 13 s on 4 vCPUs (AMD EPYC).", "r²SCAN+SOC single point with density of states (6 atoms, 216 k-points, 1,728-point k-mesh for the density of states): 15 s on 16 vCPUs (AMD EPYC).", "r²SCAN+SOC single point with band energies (6 atoms, 216 k-points, bands at 13 k-points): 17 s on 4 vCPUs (AMD EPYC).", "Together these used 17 vCPU-minutes."]}}